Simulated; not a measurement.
{"formula": "Ca2SiO3(OH)2", "space_group": "Pbca", "property": "effective masses", "method": {"name": "r²SCAN without spin–orbit coupling or phonons, as the bare bands' conductivity masses, averaged over each edge's carriers at 300 K", "program": "The DFT code and BoltzTraP2 26.3.1", "known_error": "We have no test on bands as narrow as its holes', whose masses depend strongly on the functional, and whose real carriers often hop as small polarons, while in our tests the electrons' masses of 12 semiconductors were 8% off HSE06's."}, "notes": ["A carrier's mass is the harmonic mean over directions.", "The distance to the next band is the least at one k-point, among the states within 0.1 eV of the edge.", "The remaining notes are on the crystal's structure and ground state.", "The gap in r²SCAN is typically 20 to 30% too narrow, by our tests."], "values": {"electron_mass_mₑ": 0.49, "electron_masses_by_direction_mₑ": {"along a": 0.47, "along c": 0.49, "along b": 0.51}, "electron_density_of_states_mass_mₑ": 0.48, "effective_density_of_conduction_states_at_300_K_per_cm3": 8.5e+18, "conduction_bottom_at": "Γ", "distance_to_the_next_conduction_band_eV": 1.14, "hole_mass_mₑ": 6.9, "hole_masses_by_direction_mₑ": {"along b": 3.7, "along a": 8.5, "along c": 21}, "hole_density_of_states_mass_mₑ": 7.9, "effective_density_of_valence_states_at_300_K_per_cm3": 5.6e+20, "valence_top_at": "Γ", "distance_to_the_next_valence_band_eV": 0.0}, "structure": {"cell": {"a": 9.169, "b": 10.652, "c": 9.439}, "sites": [["Ca", "8c", 0.0054, 0.1117, 0.1546], ["Ca", "8c", 0.1695, 0.0688, 0.5164], ["H", "8c", 0.0587, 0.6204, 0.7614], ["H", "8c", 0.1002, 0.6766, 0.0688], ["Si", "8c", 0.2133, 0.1594, 0.8317], ["O", "8c", 0.0476, 0.6046, 0.1051], ["O", "8c", 0.0992, 0.1909, 0.7054], ["O", "8c", 0.1382, 0.0645, 0.9453], ["O", "8c", 0.1529, 0.5726, 0.7521], ["O", "8c", 0.2066, 0.7207, 0.4]], "relaxed_in": "r²SCAN", "starting_structure": "a measured one from the Crystallography Open Database"}, "ground_state": {"method": "r²SCAN", "program": "dft", "energy_above_hull_meV_per_atom": 0, "magnetic_order": "none"}, "run_times": {"this_property": ["r²SCAN single point with band energies, 6 runs (80 atoms, 3×3×3 k-mesh): from 16 s (bands at 1 k-point) to 3.0 min (bands at 320 k-points) on 16 vCPUs (AMD EPYC), summing to 10 min.", "BoltzTraP2, band interpolation and Boltzmann transport (80 atoms, 19 bands, 234 irreducible k-points): 5 s on 4 vCPUs (AMD EPYC).", "Together these used 2.8 vCPU-hours."]}}